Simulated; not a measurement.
{"molecule": "TiF4(OMe2)", "what": "How (dimethyl ether)tetrafluorotitanium ionises, takes up an electron and breaks into ions, in the gas", "formula": "C2H6F4OTi", "ligands": {"OMe2": "dimethyl ether"}, "about": "Each species is calculated as one molecule in vacuum, in its lowest form found. Molecules are chosen to fill series, and some have never been made.", "series": ["The ions of MF4(OMe2), in the gas", "The ions of Ti(OMe2)X4, in the gas", "The ions of TiF4L (L neutral), in the gas", "Ions by the loss of F from MF4(OMe2), in the gas", "Ions by the loss of X from Ti(OMe2)X4, in the gas", "Ions by the loss of F from TiF4L (L neutral), in the gas", "Ions by the loss of OMe2 from MF4(OMe2), in the gas", "Ions by the loss of OMe2 from Ti(OMe2)X4, in the gas", "Ions by the loss of L from TiF4L (L neutral), in the gas"], "method": {"program": "PySCF 2.15.1, with density fitting. Our own code converges most of its orbitals, by direct minimisation, moves the atoms, and does some of its sums in a faster order.", "structures": "Relaxed in ωB97X-D3(BJ) and def2-TZVP (def2-SVP on C and H past 12 atoms), with core potentials beyond Kr, and with diffuse s and p functions for an anion. Differences of its forces gave the harmonic vibrations. Hirshfeld's charges and spins rest on spherical, spin-restricted Hartree–Fock atoms in their ground configurations, with fractional fillings.", "search": "A neutral's shapes, conformers and spins were searched with the learned potential OrbMol-v2, and then with DFT. Each ion was relaxed in its likely spins, first in def2-SVP, from the neutral's structure, from forms that the potential proposed and, with up to 8 atoms, from stretched and bent ones. It's the lowest form that any start reached, even if its bonds changed. Other isomers weren't searched for, and may lie lower. For TiF4(OMe2)⁻ and TiF3(OMe2)⁻, a low form with other bonds that the search had passed over was then tried in ωB97M-V. Whatever its spin, such a further form is given only if, with the shared terms, it's over 0.05 eV below the first in ωB97M-V, and below it in another functional too.", "energies": "Differences of single points on those structures, with all electrons and scalar relativity (X2C), in x2c-TZVPPall with diffuse s, p and d functions (on H, x2c-TZVPall with a diffuse s). Each electronic state is the lowest found in ωB97X-D3(BJ), and the other methods start from it. Open shells are unrestricted, and so is a singlet where that was found to lower it. The main method is ωB97M-V, whose VV10 term is added after convergence, and B2GP-PLYP is a double hybrid. Each species has the spin that is lowest in ωB97M-V, unless all three other functionals put another lower. PBE0, and r²SCAN more so, tend to spread a hole or an extra electron too widely, which makes such ions too stable. An anion counts only if it holds its electron, in ωB97M-V and at its own structure, since the energy of one that doesn't depends on the basis.", "shared_terms": "Every method's value includes the same spin–orbit shift, from two-component X2C with Boettger's screening, in a split-valence basis, with 30% exact and 70% non-collinear Slater exchange, whose spin part is scaled where a transition metal's spin would otherwise change. In tests that scaling itself lowered a state by up to 0.14 eV (2% of an ionisation energy), and which states had it isn't recorded. The shift can also miss much of a degenerate level's lowering, which matters most in small radicals of heavy metals. Adiabatic values and thresholds are for 0 K, with the same unscaled zero-point energies. Vertical ones have none. An affinity is positive where the anion lies below the neutral.", "neutrals_whose_search_was_refined_in_PBE0-D3(BJ)_in_dft": ["TiF4(OMe2)", "TiF4", "Me2O"]}, "checks_against_measurements": ["On 24 measured vertical ionisation energies of transition metals' compounds (d⁰ and d¹⁰ halides and oxides, metallocenes and two carbonyls), ωB97M-V is off by a mean of 0.22 eV (2.3%), which passes the limit of 5% that was set beforehand, as do its trends. It had no case like this one, so this counts as unchecked.", "On 23 measured adiabatic ionisation energies of transition metals' compounds (small oxides, carbonyls, Cp compounds and three monofluorides), ωB97M-V is off by a mean of 0.22 eV (2.9%), which passes the limit of 5% that was set beforehand, as do its trends. It had no case like this one, so this counts as unchecked.", "On 36 measured adiabatic electron affinities of transition metals' compounds (mostly oxides and carbonyls, with only two halides), ωB97M-V is off by a mean of 0.20 eV (9.8%), which passes the limit of 12% that was set beforehand, as do its trends. It had no case like this one, so this counts as unchecked.", "On 14 measured vertical detachment energies (two thirds of them of metal halides' closed-shell anions), ωB97M-V is off by a mean of 0.13 eV (2.7%), but that is too few to judge. It gave no value for 1 more. Its mean signed error is -2.0%, and its largest is 0.22 eV. Its differences between related molecules are 17% off, and 5 of the 5 that are clearly not zero have the right sign. The other methods' mean errors are PBE0-D3(BJ) 11.1% on 14, r²SCAN-D4 15.0% on 14, B2GP-PLYP-D3(BJ) 5.4% on 14, CCSD(T) 1.2% on 14.", "On 16 measured thresholds of dissociative ionisation (of halomethanes, three hydrides and three carbonyls), ωB97M-V is off by a mean of 0.25 eV (2.1%), which passes the limit of 3% that was set beforehand, as do its trends. It had no case like this one, so this counts as unchecked.", "Vertical affinities and the other thresholds have no check of their own."], "check_of_the_search": "120 of these molecules, of up to 25 atoms, were drawn at random and calculated again from other starts, with twice the search. Of 63 main-group ones, 59 kept their ionisation energies and adiabatic affinity within 0.05 eV (about 0.5% of an ionisation energy), and in 1 a value changed by over 0.2 eV or only one search found the ion. Of 57 with a transition metal, 54 kept their ionisation energies and adiabatic affinity within 0.05 eV (about 0.5% of an ionisation energy), and in none a value changed by over 0.2 eV or only one search found the ion.", "check_in_a_second_code": "Psi4 1.11 repeated ωB97M-V's single points for 56 small molecules drawn at random, from its own first guess and with no search for the electronic state. Of 99 adiabatic ionisation energies and affinities, 88 agree within 0.02 eV (about 0.2% of an ionisation energy, or 1% of an affinity), and 9 differ by over 0.1 eV. In 8 of those Psi4's total energies are the higher, as they would be if it stopped in a higher state. The median difference is 0.3 meV. ", "doubts": ["For 53 smaller compounds of Ti(IV), ωB97M-V's adiabatic affinities were a median 0.24 eV (14%) above CCSD(T)'s, its covalent bond energies 0.31 eV (8%) below, and its thresholds of attachment 0.37 eV (15%) below. The double hybrid's medians were within about 0.1 eV.", "Some of these results are doubtful; see the notes after them."], "ionisation": {"vertical_ionisation_energy": {"eV": {"ωB97M-V": 11.47, "PBE0-D3(BJ)": 11.29, "r²SCAN-D4": 11.04, "B2GP-PLYP-D3(BJ)": 11.57}, "agreement": "They agree on its sign, and span 0.53 eV (5% of ωB97M-V's).", "of_which_eV": {"spin–orbit": 0.0}}, "adiabatic_ionisation_energy": {"the_ion_is": "loosely held pieces", "eV": {"ωB97M-V": 10.16, "PBE0-D3(BJ)": 9.92, "r²SCAN-D4": 9.89, "B2GP-PLYP-D3(BJ)": 10.27}, "agreement": "They agree on its sign, and span 0.38 eV (4% of ωB97M-V's).", "of_which_eV": {"zero-point": -0.15, "spin–orbit": 0.0}}, "the_ion's_relaxation_from_the_neutral's_structure_in_ωB97M-V_eV": -1.16, "the_orbital_that_is_emptied_in_ωB97M-V": {"percent_on": {"O 2p": 64, "H 1s": 21, "C 2p": 9}, "rms_radius_Å": 1.5, "without_that_electron_it_is_a": "doublet"}, "notes": ["TiF4(OMe2)⁺ has 1 stretched or broken Ti–O bond (4.20 Å). Without the long bond, its pieces are TiF4 (Hirshfeld charge +0.07) and C2H6O (Hirshfeld charge +0.93).", "A spectrum is unlikely to show the adiabatic value, since that form is so unlike the neutral, and a barrier may lie between them.", "In the search's def2-SVP, the lowest form with the neutral's bonds is a doublet 0.1 eV higher, which may not be a minimum."]}, "attachment": {"vertical_electron_affinity": {"eV": {"ωB97M-V": 0.37, "PBE0-D3(BJ)": 0.35, "r²SCAN-D4": 0.3, "B2GP-PLYP-D3(BJ)": 0.25}, "agreement": "They agree on its sign, and span 0.12 eV (32% of ωB97M-V's).", "of_which_eV": {"spin–orbit": 0.0}}, "adiabatic_electron_affinity": {"eV": {"ωB97M-V": 1.37, "PBE0-D3(BJ)": 1.16, "r²SCAN-D4": 0.74, "B2GP-PLYP-D3(BJ)": 1.21}, "agreement": "They agree on its sign, and span 0.63 eV (46% of ωB97M-V's).", "of_which_eV": {"zero-point": 0.08, "spin–orbit": 0.0}}, "anion's_vertical_detachment_energy": {"eV": {"ωB97M-V": 2.33, "PBE0-D3(BJ)": 2.14, "r²SCAN-D4": 1.59, "B2GP-PLYP-D3(BJ)": 2.15}, "agreement": "They agree on its sign, and span 0.74 eV (32% of ωB97M-V's).", "of_which_eV": {"spin–orbit": 0.0}}, "the_ion's_relaxation_from_the_neutral's_structure_in_ωB97M-V_eV": -0.92, "the_extra_electron's_orbital_in_the_relaxed_anion_in_ωB97M-V": {"percent_on": {"Ti 3d": 75, "F 2p": 14, "beyond the free atoms' filled and partly filled shells": 11}, "rms_radius_Å": 1.1, "without_that_electron_it_is_a": "singlet"}}, "breaking": {"a_threshold_is": "The least energy that an electron has to bring, for two parts at rest in their lowest forms. An ion can appear later than that, since no barrier or rate of breaking is calculated, and attachment happens only at the molecule's resonances, which aren't calculated either. A negative threshold means that the step gives out energy. To break a bond into neutrals or an ion pair, an electron usually has to excite the molecule first, which can take several eV more than the energy given. Only the breaks that are listed were calculated, and another, such as one within a ligand or the loss of H2 or HX, may need less.", "breaks": [{"parts": [{"species": "TiF3(OMe2)", "name": "(dimethyl ether)trifluorotitanium", "spins": {"TiF3(OMe2)": "doublet", "TiF3(OMe2)⁺": "singlet", "TiF3(OMe2)⁻": "singlet"}, "in_ωB97M-V_eV": {"adiabatic ionisation energy": 7.09}, "notes": ["TiF3(OMe2)⁻ has 1 stretched or broken Ti–O bond (4.72 Å). Without the long bond, its pieces are TiF3 (Hirshfeld charge -0.92) and C2H6O (Hirshfeld charge -0.08).", "In ωB97M-V a singlet form of TiF3(OMe2)⁻ with the neutral's bonds lies 0.17 eV higher at 0 K, and gives an affinity of 0.21 eV."]}, {"species": "F", "name": "fluorine atom", "spins": {"F": "doublet", "F⁺": "triplet", "F⁻": "singlet"}, "in_ωB97M-V_eV": {"adiabatic ionisation energy": 17.43, "adiabatic electron affinity": 3.34}}], "thresholds": [{"bond dissociation energy at 0 K": "TiF4(OMe2) → TiF3(OMe2) + F", "eV": {"ωB97M-V": 5.3, "PBE0-D3(BJ)": 5.32, "r²SCAN-D4": 5.93, "B2GP-PLYP-D3(BJ)": 5.41}, "agreement": "They agree on its sign, and span 0.63 eV (12% of ωB97M-V's).", "of_which_eV": {"zero-point": -0.11, "spin–orbit": 0.0}}, {"dissociative ionisation": "e⁻ + TiF4(OMe2) → TiF3(OMe2)⁺ + F + 2 e⁻", "eV": {"ωB97M-V": 12.39, "PBE0-D3(BJ)": 12.24, "r²SCAN-D4": 12.42, "B2GP-PLYP-D3(BJ)": 12.32}, "agreement": "They agree on its sign, and span 0.18 eV (1% of ωB97M-V's).", "of_which_eV": {"zero-point": -0.07, "spin–orbit": 0.0}, "dissociation_energy_of_TiF4(OMe2)⁺_into_these_in_ωB97M-V_eV": 2.23}, {"dissociative ionisation": "e⁻ + TiF4(OMe2) → TiF3(OMe2) + F⁺ + 2 e⁻", "eV": {"ωB97M-V": 22.73, "PBE0-D3(BJ)": 22.75, "r²SCAN-D4": 23.45, "B2GP-PLYP-D3(BJ)": 22.78}, "agreement": "They agree on its sign, and span 0.72 eV (3% of ωB97M-V's).", "of_which_eV": {"zero-point": -0.11, "spin–orbit": 0.0}, "dissociation_energy_of_TiF4(OMe2)⁺_into_these_in_ωB97M-V_eV": 12.57}, {"dissociative attachment": "e⁻ + TiF4(OMe2) → TiF3(OMe2)⁻ (as loosely held pieces) + F", "eV": {"ωB97M-V": 4.92, "PBE0-D3(BJ)": 5.04, "r²SCAN-D4": 5.57, "B2GP-PLYP-D3(BJ)": 5.26}, "agreement": "They agree on its sign, and span 0.65 eV (13% of ωB97M-V's).", "of_which_eV": {"zero-point": -0.18, "spin–orbit": 0.0}, "dissociation_energy_of_TiF4(OMe2)⁻_into_these_in_ωB97M-V_eV": 6.29}, {"dissociative attachment": "e⁻ + TiF4(OMe2) → TiF3(OMe2) + F⁻", "eV": {"ωB97M-V": 1.96, "PBE0-D3(BJ)": 2.1, "r²SCAN-D4": 2.64, "B2GP-PLYP-D3(BJ)": 2.06}, "agreement": "They agree on its sign, and span 0.68 eV (35% of ωB97M-V's).", "of_which_eV": {"zero-point": -0.11, "spin–orbit": 0.0}, "dissociation_energy_of_TiF4(OMe2)⁻_into_these_in_ωB97M-V_eV": 3.33}, {"ion pair": "e⁻ + TiF4(OMe2) → TiF3(OMe2)⁺ + F⁻ + e⁻", "eV": {"ωB97M-V": 9.05, "PBE0-D3(BJ)": 9.02, "r²SCAN-D4": 9.13, "B2GP-PLYP-D3(BJ)": 8.97}, "agreement": "They agree on its sign, and span 0.16 eV (2% of ωB97M-V's).", "of_which_eV": {"zero-point": -0.07, "spin–orbit": 0.0}}]}, {"parts": [{"species": "TiF4", "name": "titanium tetrafluoride", "spins": {"TiF4": "singlet", "TiF4⁺": "doublet", "TiF4⁻": "doublet"}, "in_ωB97M-V_eV": {"adiabatic ionisation energy": 14.38, "adiabatic electron affinity": 1.76}}, {"species": "Me2O", "name": "dimethyl ether", "spins": {"Me2O": "singlet", "Me2O⁺": "doublet"}, "in_ωB97M-V_eV": {"adiabatic ionisation energy": 9.73}, "notes": ["No form of Me2O⁻ was found that holds its electron and lies less than 1 eV above Me2O, in ωB97X-D3(BJ) and without zero-point energy."]}], "thresholds": [{"bond dissociation energy at 0 K": "TiF4(OMe2) → TiF4 + Me2O", "eV": {"ωB97M-V": 0.64, "PBE0-D3(BJ)": 0.56, "r²SCAN-D4": 0.65, "B2GP-PLYP-D3(BJ)": 0.67}, "agreement": "They agree on its sign, and span 0.11 eV (17% of ωB97M-V's).", "of_which_eV": {"zero-point": -0.07, "spin–orbit": 0.0}}, {"dissociative ionisation": "e⁻ + TiF4(OMe2) → TiF4⁺ + Me2O + 2 e⁻", "eV": {"ωB97M-V": 15.02, "PBE0-D3(BJ)": 14.87, "r²SCAN-D4": 14.96, "B2GP-PLYP-D3(BJ)": 15.08}, "agreement": "They agree on its sign, and span 0.21 eV (1% of ωB97M-V's).", "of_which_eV": {"zero-point": -0.11, "spin–orbit": 0.0}, "dissociation_energy_of_TiF4(OMe2)⁺_into_these_in_ωB97M-V_eV": 4.86}, {"dissociative ionisation": "e⁻ + TiF4(OMe2) → TiF4 + Me2O⁺ + 2 e⁻", "eV": {"ωB97M-V": 10.37, "PBE0-D3(BJ)": 10.15, "r²SCAN-D4": 10.11, "B2GP-PLYP-D3(BJ)": 10.5}, "agreement": "They agree on its sign, and span 0.39 eV (4% of ωB97M-V's).", "of_which_eV": {"zero-point": -0.18, "spin–orbit": 0.0}, "dissociation_energy_of_TiF4(OMe2)⁺_into_these_in_ωB97M-V_eV": 0.21}, {"dissociative attachment": "e⁻ + TiF4(OMe2) → TiF4⁻ + Me2O", "eV": {"ωB97M-V": -1.12, "PBE0-D3(BJ)": -1.0, "r²SCAN-D4": -0.5, "B2GP-PLYP-D3(BJ)": -0.96}, "agreement": "They agree on its sign, and span 0.62 eV (55% of ωB97M-V's).", "of_which_eV": {"zero-point": -0.14, "spin–orbit": 0.0}, "dissociation_energy_of_TiF4(OMe2)⁻_into_these_in_ωB97M-V_eV": 0.25}, {"ion pair": "e⁻ + TiF4(OMe2) → TiF4⁻ + Me2O⁺ + e⁻", "eV": {"ωB97M-V": 8.61, "PBE0-D3(BJ)": 8.58, "r²SCAN-D4": 8.96, "B2GP-PLYP-D3(BJ)": 8.87}, "agreement": "They agree on its sign, and span 0.38 eV (4% of ωB97M-V's).", "of_which_eV": {"zero-point": -0.24, "spin–orbit": 0.0}}]}], "notes": ["In ωB97M-V the lowest dissociative ionisation here is e⁻ + TiF4(OMe2) → TiF4 + Me2O⁺ + 2 e⁻, at 10.37 eV. It's the lowest in the other methods too.", "In ωB97M-V the lowest dissociative attachment here is e⁻ + TiF4(OMe2) → TiF4⁻ + Me2O, at -1.12 eV. It's the lowest in the other methods too."]}, "structures": [{"species": "TiF4(OMe2)", "spin": "singlet", "in_ωB97X-D3(BJ)": {"parts": [{"part": "Ti", "count": 1, "Hirshfeld_charge_e": 0.7}, {"part": "F", "count": 3, "distances_Å": {"Ti–F": 1.769}, "Hirshfeld_charge_e": -0.24}, {"part": "F", "count": 1, "distances_Å": {"Ti–F": 1.756}, "Hirshfeld_charge_e": -0.23}, {"part": "OMe2", "count": 1, "distances_Å": {"Ti–O": 2.263}, "Hirshfeld_charge_e": 0.23}], "angles_degrees": {"F–Ti–F": [99, 117, 120], "F–Ti–O": [81, 180]}, "zero_point_energy_eV": 2.521, "atoms_Å": "Ti 0.000 0.000 0.000; F 1.256 -0.064 -1.243; F -0.104 -1.715 0.363; F 0.485 0.581 1.595; F -1.655 0.259 -0.556; C -0.304 2.607 -1.768; O 0.143 2.209 -0.469; C 1.374 2.844 -0.109; H -0.417 3.703 -1.797; H 0.419 2.285 -2.535; H -1.276 2.130 -1.940; H 1.247 3.938 -0.149; H 2.177 2.535 -0.798; H 1.615 2.537 0.915"}}, {"species": "TiF4(OMe2)⁺", "spin": "doublet", "⟨S²⟩_in_ωB97M-V": 0.75, "starts_relaxed": {"by the learned potential": 24, "by DFT": 3}, "in_ωB97X-D3(BJ)": {"parts": [{"part": "Ti", "count": 1, "Hirshfeld_charge_e": 0.87, "Hirshfeld_spin": 0.0}, {"part": "F", "count": 1, "distances_Å": {"Ti–F": 1.758}, "Hirshfeld_charge_e": -0.21, "Hirshfeld_spin": 0.0}, {"part": "F", "count": 2, "distances_Å": {"Ti–F": 1.726}, "Hirshfeld_charge_e": -0.18, "Hirshfeld_spin": 0.0}, {"part": "F", "count": 1, "distances_Å": {"Ti–F": 1.772}, "Hirshfeld_charge_e": -0.23, "Hirshfeld_spin": 0.0}, {"part": "OMe2", "count": 1, "distances_Å": {"Ti–O": 4.203}, "Hirshfeld_charge_e": 0.93, "Hirshfeld_spin": 0.99}], "angles_degrees": {"F–Ti–F": [101, 110, 111, 112], "F–Ti–O": [40, 63, 112, 134]}, "zero_point_energy_eV": 2.371, "atoms_Å": "Ti 0.000 0.000 0.000; F 1.011 1.001 1.033; F -1.398 -0.543 0.856; F -0.456 1.163 -1.256; F 0.905 -1.304 -0.679; C -0.318 4.179 -2.039; O -0.091 4.151 -0.650; C 1.211 4.067 -0.127; H 0.584 4.452 -2.603; H -0.646 3.138 -2.277; H -1.190 4.833 -2.205; H 1.985 4.147 -0.901; H 1.242 3.102 0.428; H 1.272 4.851 0.654"}}, {"species": "TiF4(OMe2)⁻", "spin": "doublet", "⟨S²⟩_in_ωB97M-V": 0.75, "starts_relaxed": {"by the learned potential": 24, "by DFT": 3}, "in_ωB97X-D3(BJ)": {"parts": [{"part": "Ti", "count": 1, "Hirshfeld_charge_e": 0.4, "Hirshfeld_spin": 0.9}, {"part": "F", "count": 1, "distances_Å": {"Ti–F": 1.903}, "Hirshfeld_charge_e": -0.36, "Hirshfeld_spin": 0.03}, {"part": "F", "count": 1, "distances_Å": {"Ti–F": 1.881}, "Hirshfeld_spin": 0.03}, {"part": "F", "count": 2, "distances_Å": {"Ti–F": 1.874}, "Hirshfeld_charge_e": -0.35, "Hirshfeld_spin": 0.01}, {"part": "OMe2", "count": 1, "distances_Å": {"Ti–O": 2.466}, "Hirshfeld_charge_e": 0.03, "Hirshfeld_spin": 0.01}], "angles_degrees": {"F–Ti–F": [98, 108, 133], "F–Ti–O": [78, 80, 174]}, "zero_point_energy_eV": 2.44, "atoms_Å": "Ti 0.000 0.000 0.000; F 0.830 -0.123 -1.708; F -0.231 -1.744 0.666; F 1.279 0.583 1.239; F -1.806 0.428 -0.262; C -0.558 2.627 -1.827; O 0.203 2.367 -0.660; C 1.567 2.715 -0.825; H -0.524 3.706 -2.074; H -0.171 2.036 -2.676; H -1.587 2.315 -1.612; H 1.664 3.798 -1.037; H 2.015 2.130 -1.648; H 2.076 2.461 0.114"}}], "notes_on_the_results": {"doubts": ["The methods disagree on the spin of TiF3(OMe2)⁻: the triplet is lower in PBE0-D3(BJ) and B2GP-PLYP-D3(BJ), by up to 0.05 eV. The relaxed TiF3(OMe2)⁻ is taken as the singlet in every method."]}, "run_times": ["ωB97X-D3(BJ) relaxations of a neutral species, with its vibrations, and its single points in four functionals and with spin–orbit coupling, and its ions at that structure, its Hartree–Fock orbitals and its dipole in small fields, in PySCF, 2 runs (13 to 14 atoms): 810 to 942 s each on 8 vCPUs (AMD EPYC).", "search over the ions' shapes, conformers and spins, with the learned potential OrbMol-v2, 4 runs (5 to 14 atoms): 18 to 68 s each on 4 vCPUs (AMD EPYC, Intel Xeon).", "ωB97X-D3(BJ) relaxations of a cation, with its vibrations, and its single points in four functionals and with spin–orbit coupling, in PySCF, 2 runs (13 to 14 atoms): 405 to 1,387 s each on 8 vCPUs (AMD EPYC).", "ωB97X-D3(BJ) relaxations of an anion, with its vibrations, and its single points in four functionals and with spin–orbit coupling, in PySCF, 2 runs (13 to 14 atoms): 1,468 to 1,734 s each on 8 vCPUs (AMD EPYC).", "ωB97X-D3(BJ) relaxations of an anion, with its vibrations, and its single points in four functionals and with spin–orbit coupling, in PySCF, 4 runs (1 to 14 atoms): 13 to 881 s each on 4 vCPUs (AMD EPYC).", "search over shapes, conformers and spins, with the learned potential OrbMol-v2 (13 atoms): 31 s on 4 vCPUs (AMD EPYC).", "ωB97X-D3(BJ) relaxations of a neutral species, with its vibrations, and its single points in four functionals and with spin–orbit coupling, and its ions at that structure, its Hartree–Fock orbitals and its dipole in small fields, in PySCF, 3 runs (1 to 9 atoms): 14 to 667 s each on 4 vCPUs (AMD EPYC).", "ωB97X-D3(BJ) relaxations of a cation, with its vibrations, and its single points in four functionals and with spin–orbit coupling, in PySCF, 3 runs (1 to 9 atoms): 10 to 515 s each on 4 vCPUs (AMD EPYC).", "ωB97X-D3(BJ) relaxations of an anion, in PySCF (9 atoms): 27 s on 4 vCPUs (AMD EPYC)."]}